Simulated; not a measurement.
{"fragment": "Al(C2H5)2(dmap)", "formula": "AlC9H22NO", "abbreviations": {"dmap": "1-dimethylamino-2-propoxide, C5H12NO"}, "face": "NiAl(100)", "about": "Part of a network of reactions for the thermal atomic layer deposition of NiAl on itself. The slab was cut from the crystal at rev-vdW-DF2's lattice (a = 2.881 Å), and is 8.6 Å thick, with its lowest 57% of atoms held and Al outermost. In rev-vdW-DF2 its surface energy is 26% above that of the lowest face that was tried, (110), at chemical potentials midway between those of the film's equilibria with its two neighbouring solids. In rev-vdW-DF2's tests of this slab with Cl, CO and an adatom, a finer k-mesh than the energies' moved an energy of adsorption by up to 0.02 eV (1.4%), a wider cell (where the site was the same) by 0.007 eV (0.4%), and more held layers by 0.03 eV (1.9%), where the percentages are of those energies' mean size.", "method": "Plane-wave PAW DFT. rev-vdW-DF2 made the structures and vibrations, from starts that learned potentials proposed, and r²SCAN+rVV10, optB88-vdW and RPBE are single points on those structures. optB88-vdW is close kin to rev-vdW-DF2, so their agreement shows little, and RPBE has no dispersion, so it binds large fragments too weakly. A star marks what is adsorbed. Each fragment is alone in its cell on a clean face, where a film that grows is crowded and rough. Energies are electronic, with no zero-point energy unless they say so. The slab is Al72Ni54, with its lowest 72 atoms held, in a cell of 1.49 nm² by 27.5 Å, with a dipole correction. Its k-mesh is 2×2 shifted for structures and 3×3 shifted for energies, which are extrapolated from a Gaussian smearing of 0.2 eV. Each energy had a search for lower electronic states. rev-vdW-DF2's also tested for a magnet, and the other methods have spin only where it found one. Free molecules and solids were relaxed in rev-vdW-DF2 too, in cells and meshes of their own, and each method has one cutoff for them and the slab. Atoms count as bonded within 1.22 times the sum of their covalent radii plus 0.1 Å, and hollows of different stacking aren't told apart. Wavenumbers are with the slab held still, so by the reduced mass the stretch of a bond to one of its atoms is too low, by up to about half where that atom is much the lighter.", "search": "The learned potential PET-MAD relaxed 112 starts, which were made by docking it at random sites. It then tried 96 changes to the lowest. Another learned potential relaxed 144 more starts. DFT relaxed 4 of the proposed structures.", "known_errors": ["Against 9 binding energies of H, O and small molecules on Ru, Rh and Ir, derived from measurements, the mean absolute error was 0.33 eV (29% of the mean size) in rev-vdW-DF2, 0.49 (43%) in r²SCAN+rVV10, 0.33 (29%) in optB88-vdW and 0.29 (25%) in RPBE. In rev-vdW-DF2, all of them were too strong. RPBE's error is mostly that of NH₃ and two alkanes, which it binds too weakly or not at all. In rev-vdW-DF2, 7 differences between them of over 0.2 eV (0.61 on average) were 25% off, and 100% had the right sign. So rev-vdW-DF2 missed our pass mark (0.2 eV and 25%, with differences under 50% off and 85% right in sign). Trends between faces are barely tested. No measured case had a halogen, a precursor or a large ligand, or was on Mo or a compound.", "In all 26 whole reactions that were checked against tabulated enthalpies (of metal halides, carbonyls and RuO₄), all four methods put the way from the gaseous precursor to the film too far uphill, by a mean 1.6 to 1.9 eV a molecule (47% to 57% of the mean size). Their spread doesn't show this error, and how it's shared among the steps is unknown.", "A random 75 early fragments were searched again, about three times as hard and from another seed. In rev-vdW-DF2 that found a state over 0.1 eV lower (3% of a mean formation energy) in 6 of them, by at most 0.8 eV. The larger ones among them had had about 50 to 65 starts on PET-MAD, where later ones have 112."], "first_starts_that_became_something_else_on_PET-MAD": {"Al(C2H5)(dmap)* + C2H5*": 32, "Al(dmap)* + 2 C2H5*": 5}, "adsorption_energy_eV": {"reaction": "Al(C2H5)2(dmap)(g) → Al(C2H5)2(dmap)*", "rev-vdW-DF2": -2.31, "r²SCAN+rVV10": -2.51, "optB88-vdW": -2.42, "RPBE": -0.42, "range": "2.09 eV, 109% of their mean size (0.20 eV without RPBE)", "signs": "agree"}, "formation_energy_eV": {"reaction": "Al(solid) + 9 CH4(g) + H2O(g) + NH3(g) → Al(C2H5)2(dmap)* + 9.5 H2(g)", "rev-vdW-DF2": 3.48, "r²SCAN+rVV10": 4.06, "optB88-vdW": 3.04, "RPBE": 7.36, "range": "4.32 eV, 96% of their mean size (1.02 eV without RPBE)", "signs": "agree"}, "desorption": {"about": "Whole, by detailed balance with an ideal gas, assuming that every collision sticks with no barrier, on 15 sites a nm². It may react sooner. The adsorbate's atoms vibrate harmonically on a rigid slab, with imaginary modes and those under 50 cm⁻¹ raised to that, which understates the entropy of what is loosely bound.", "°C": [200, 300, 400], "rev-vdW-DF2_zero_point_change_on_adsorbing_eV": -0.0, "free_energy_of_adsorption_at_10_Pa_eV": {"rev-vdW-DF2": [-0.78, -0.47, -0.16], "r²SCAN+rVV10": [-0.98, -0.67, -0.36], "optB88-vdW": [-0.89, -0.57, -0.26]}, "log10_rate_constant_per_s": {"rev-vdW-DF2": [-4.5, -0.4, 2.5], "r²SCAN+rVV10": [-6.7, -2.2, 1.0], "optB88-vdW": [-5.7, -1.3, 1.7], "range": [2.2, 1.8, 1.5]}, "unbound_at_this_structure_or_too_weakly_bound_for_a_rate_in": ["RPBE"]}, "in_rev-vdW-DF2": {"bonded": "Al to 3 Al; C to 1 Al; O to 1 Al; N to 1 Al", "bonds_to_the_slab_Å": {"Al1–Al(s)": [2.48, 2.99, 3.15], "C2–Al(s)": [2.13], "O22–Al(s)": [1.93], "N26–Al(s)": [2.23]}, "own_bonds_Å": {"Al1–C2": 2.37, "C2–C5": 1.54, "Al1–C9": 2.0, "C9–C12": 1.54, "C16–C20": 1.52, "Al1–O22": 1.91, "C20–O22": 1.45, "C20–C23": 1.53, "C23–N26": 1.5, "N26–C27": 1.49, "N26–C31": 1.48}, "bader_charge_e": "not given, as its basins were doubtful", "work_function_eV": {"clean": 4.24, "with_it": 3.19}, "largest_move_of_a_slab_atom_Å": 0.2, "wavenumbers_cm-1": "51 63 74 77 89 106 110 124 138 157 169 185 193 199 216 218 220 228 238 261 274 295 309 320 336 354 369 395 449 484 504 513 553 594 601 797 828 871 889 900 909 935 942 967 968 977 996 1035 1072 1078 1119 1154 1162 1164 1167 1173 1205 1217 1280 1307 1355 1357 1361 1365 1370 1380 1390 1394 1402 1409 1421 1423 1428 1433 1434 1437 1438 1440 1444 1449 2766 2846 2889 2899 2908 2913 2914 2920 2923 2927 2949 2968 2969 2970 2973 2974 2985 2996 2998 3009 3016 3029", "poses_and_their_eV_above_it_on_the_structures_mesh": [["Al to 3 Al; C to 1 Al; O to 1 Al; N to 1 Al", 0.0], ["Al to 4 Al; C to 1 Al; O to 1 Al; N to 1 Al", 0.01], ["Al to 2 Al; O to 1 Al; N to 1 Al", 0.09], ["Al to 4 Al; C to 1 Al; O to 1 Al; N to 1 Al", 0.16]], "structure_Å": "Al1 0.00 0.00 2.21; C2 -1.46 1.87 2.25; H3 -1.71 0.99 2.91; H4 -2.51 2.18 2.05; C5 -0.77 2.96 3.08; H6 -1.16 3.03 4.11; H7 0.32 2.82 3.14; H8 -0.94 3.93 2.59; C9 0.75 0.16 4.06; H10 0.74 -0.81 4.60; H11 0.12 0.83 4.67; C12 2.20 0.68 4.03; H13 2.27 1.66 3.53; H14 2.63 0.78 5.04; H15 2.86 0.00 3.45; C16 -2.64 -2.53 3.51; H17 -2.79 -3.12 4.42; H18 -3.26 -2.96 2.71; H19 -2.98 -1.51 3.69; C20 -1.16 -2.52 3.12; H21 -0.59 -2.09 3.95; O22 -0.94 -1.65 1.98; C23 -0.68 -3.96 2.90; H24 -1.35 -4.49 2.21; H25 -0.76 -4.44 3.89; N26 0.72 -4.18 2.40; C27 1.10 -5.54 2.86; H28 1.09 -5.58 3.97; H29 2.11 -5.79 2.50; H30 0.40 -6.28 2.46; C31 1.69 -3.23 3.03; H32 1.52 -2.22 2.66; H33 1.59 -3.26 4.13; H34 2.70 -3.54 2.74; Al(s) -1.13 1.85 0.15; Al(s) 1.00 -0.05 -0.06; Al(s) -1.18 -2.02 0.11; Al(s) 0.87 -4.13 0.17"}, "run_times": ["a search for a fragment's poses with the learned potential PET-MAD (160 atoms): 1,970 s on 16 vCPUs (AMD EPYC).", "relaxations with a learned potential, and not DFT (160 atoms): 40 s on one shared H100.", "rev-vdW-DF2 relaxation of a slab, 5 runs (126 to 160 atoms): 69 to 970 s each on 16 vCPUs (AMD EPYC, Intel Xeon).", "rev-vdW-DF2 single point on a slab, with a search for lower electronic states, 4 runs (126 to 160 atoms): 41 to 919 s each on 16 vCPUs (AMD EPYC, Intel Xeon).", "r²SCAN+rVV10 single point on a slab, with a search for lower electronic states, 2 runs (126 to 160 atoms): 311 to 517 s each on 16 vCPUs (Intel Xeon).", "optB88-vdW single point on a slab, with a search for lower electronic states, 2 runs (126 to 160 atoms): 136 to 259 s each on 16 vCPUs (AMD EPYC, Intel Xeon).", "RPBE single point on a slab, with a search for lower electronic states, 2 runs (126 to 160 atoms): 136 to 196 s each on 16 vCPUs (Intel Xeon).", "rev-vdW-DF2 force constants of an adsorbate by finite differences in the DFT code, 6 runs (160 atoms): 764 to 2,869 s each on 16 vCPUs (AMD EPYC, Intel Xeon)."]}